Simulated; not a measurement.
{"formula": "Ca3Mg2Fe(CO3)6", "space_group": "P-1", "property": "lattice thermal conductivity", "of": {"temperature_K": 300}, "method": {"name": "the phonons' Boltzmann equation with three-phonon, four-phonon and isotope scattering but none by spins, and wave-like tunnelling between branches, on forces from r²SCAN+U", "program": "The DFT code, phono3py 4.13 and FourPhonon 1.3, with our own scripts for the force constants", "known_error": "In our test of r²SCAN near 300 K on 44 crystals that are bonded in three dimensions, it lay typically 13% above single crystals' measured values and 50% above polycrystals', and one in ten was off by a factor of 2. None of those was a metal or a magnet, or held hydrogen."}, "notes": ["Ca and Mg are ordered here on sites with like surroundings, over which a real sample may mix them at random. The conductivity is the ordered model's. Scattering by disorder is left out, so the disordered alloy's may be several times lower, above all where it mixes unlike masses.", "The conductivity is a mean over directions, for the perfect lattice as it is at 0 K, whether or not that survives to this temperature.", "The force constants were fitted to the forces in 70 randomly displaced supercells, with Born charges found by perturbation theory with PBEsol+U, on the crystal as relaxed in that, with a U of 3.5 eV on Fe.", "The forces are those of the antiferromagnetic state that was calculated, at 0 K. Heat that the spins carry is left out, and so is their scattering of phonons. That scattering would lower the lattice's part, above all where the spins are disordered. In our test at 300 K, MnF₂, MnO and MnTe, and NiO and Fe₂O₃ with a U, came out at 0.7 to 1.4 times their measured conductivities, but Cr₂O₃ at 3.4 times.", "The strongest bonds set the cubic forces' share, which says little of a loosely held atom.", "The carriers' medians are weighted by the heat that each mode carries, and that of the free path needn't be the product of the other two. These medians follow whichever modes still carry the heat, so more scattering can raise them.", "Branches are counted from the lowest at each wavevector.", "The phonons' mesh has 189 wavevectors, and a listed mode's share of the heat is that of all its equivalent wavevectors together. The modes nearest Γ also stand for the longer waves that the mesh misses, so their shares, and those of the lowest frequencies, depend on the mesh. The four-phonon rates are sampled at random, so the lifetime and share of a mode that is scattered mostly that way can be far off.", "Tunnelling between branches is in the conductivity, and is left out of the shares of the heat and of the medians.", "This cell is nearly made up of copies of a smaller one, whose branches it folds together, so tunnelling's share isn't settled. In our test, on structures that a learned potential relaxed and with its forces, practically pure MgO, Si and AlN in cells of 16 to 64 atoms got 11 to 25% less conductivity than in their own cells, and up to 22% of it counted as tunnelling, against under 1%.", "An element's sites are numbered in the order in which the structure lists them.", "The heat capacity and the diffusivity too are the vibrations' alone.", "Wavevectors q are in the reciprocal axes of the conventional cell.", "The remaining notes are on the crystal's structure and ground state.", "In our tests on oxides, the gap in r²SCAN with a U missed measured ones by 0.5 eV on average, and was about as often too wide as too narrow.", "r²SCAN+U can choose the wrong magnetic order, or give one to a crystal that really has none."], "caution": "Some of these results are doubtful; see the notes after them.", "structure": {"cell": {"a": 4.819, "b": 6.019, "c": 12.374, "alpha": 100.4, "beta": 89.61, "gamma": 113.69}, "sites": [["Ca", "1a", 0, 0, 0], ["Ca", "2i", 0.345, 0.6661, 0.6697], ["Mg", "2i", 0.3316, 0.6682, 0.166], ["Fe", "1b", 0, 0, 0.5], ["C", "2i", 0.0127, 0.0151, 0.7496], ["C", "2i", 0.3234, 0.6466, 0.9192], ["C", "2i", 0.3368, 0.6867, 0.4134], ["O", "2i", 0.0678, 0.9089, 0.6574], ["O", "2i", 0.0721, 0.691, 0.4225], ["O", "2i", 0.1254, 0.5664, 0.8367], ["O", "2i", 0.2113, 0.0989, 0.8322], ["O", "2i", 0.2457, 0.9711, 0.2393], ["O", "2i", 0.2648, 0.7439, 0.0129], ["O", "2i", 0.4063, 0.5995, 0.3198], ["O", "2i", 0.4155, 0.3617, 0.0932], ["O", "2i", 0.4756, 0.2383, 0.5014]], "relaxed_in": "r²SCAN+U (U = 2.5 eV on Fe)", "starting_structure": "a calculated one from the Materials Project"}, "values": {"conductivity_W_per_m_K": 4.5, "conductivity_by_axis_W_per_m_K": {"a": 4.7, "b": 4.3, "c": 4.3}, "principal_conductivities_W_per_m_K": [3.9, 4.7, 4.9], "isotopically_pure_conductivity_W_per_m_K": 4.5, "conductivity_in_100_nm_grains_W_per_m_K": 3.6, "conductivity_by_axis_within_one_100_nm_grain_W_per_m_K": {"a": 3.8, "b": 3.4, "c": 3.5}, "frequency_below_which_heat_is_carried_in_100_nm_grains_cm-1": {"50%": 87, "90%": 199}, "percent_of_heat_by_the_lowest_three_branches_in_100_nm_grains": 49, "lattice_thermal_diffusivity_mm2_per_s": 1.9, "isochoric_heat_capacity_MJ_per_m3_K": 2.4, "heat_carriers": {"median_free_path_nm": 19, "median_speed_km_per_s": 3.4, "median_lifetime_ps": 4.6, "percent_of_heat_capacity_that_carries_half_the_heat": 0.84}, "frequency_below_which_heat_is_carried_cm-1": {"50%": 75, "90%": 180}, "percent_of_heat_by_frequency_cm-1": {"0 to 50": 24, "50 to 75": 28, "75 to 100": 18, "100 to 125": 11, "125 to 150": 6, "150 to 175": 4, "175 to 200": 3, "200 to 225": 2, "225 to 250": 1, "over 250": 4}, "percent_of_heat_by_branch": {"1": 20, "2": 22, "3": 14, "4": 12, "5": 4, "6": 6, "7 to 90": 22}, "modes_that_carry_the_most_heat": [{"branch": 2, "at": "q = (0, 0, 1/3)", "equivalent_wavevectors": 2, "frequency_cm-1": 38, "speed_km_per_s": 5.1, "lifetime_ps": 18, "percent_of_heat": 3.4}, {"branch": 2, "at": "q = (1/9, 2/63, 0)", "equivalent_wavevectors": 2, "frequency_cm-1": 38, "speed_km_per_s": 5.4, "lifetime_ps": 18, "percent_of_heat": 3.2}, {"branch": 3, "at": "q = (0, 1/7, 0)", "equivalent_wavevectors": 2, "frequency_cm-1": 56, "speed_km_per_s": 6.2, "lifetime_ps": 14, "percent_of_heat": 3.2}, {"branch": 4, "at": "q = (0, 0, 1/3)", "equivalent_wavevectors": 2, "frequency_cm-1": 74, "speed_km_per_s": 7.4, "lifetime_ps": 7.0, "percent_of_heat": 2.9}, {"branch": 3, "at": "q = (1/9, −1/9, 0)", "equivalent_wavevectors": 2, "frequency_cm-1": 70, "speed_km_per_s": 7.7, "lifetime_ps": 7.0, "percent_of_heat": 2.5}, {"branch": 1, "at": "q = (1/9, 2/63, 0)", "equivalent_wavevectors": 2, "frequency_cm-1": 31, "speed_km_per_s": 3.9, "lifetime_ps": 23, "percent_of_heat": 2.1}, {"branch": 2, "at": "q = (1/9, −1/9, 0)", "equivalent_wavevectors": 2, "frequency_cm-1": 32, "speed_km_per_s": 4.7, "lifetime_ps": 16, "percent_of_heat": 2.1}, {"branch": 1, "at": "q = (0, 1/7, 0)", "equivalent_wavevectors": 2, "frequency_cm-1": 28, "speed_km_per_s": 3.3, "lifetime_ps": 27, "percent_of_heat": 1.8}], "heat_capacity_weighted_anharmonic_linewidth_percent_of_frequency": 2.1, "cubic_forces_at_classical_thermal_displacements_percent_of_harmonic": 13, "four_phonon_percent_of_heat_carrying_phonons_scattering": 15, "tunnelling_percent_of_conductivity": null}, "ground_state": {"method": "r²SCAN+U", "program": "dft", "energy_above_hull_meV_per_atom": 0, "magnetic_order": "antiferromagnetic"}, "notes_on_the_results": {"notes": ["Those differ slightly, which adds to the error of any difference between the runs, and can by itself fail a check.", "The direction of the lowest principal value lies 41° from b.", "The conductivity would be 17% higher without four-phonon scattering, and unchanged in the relaxation-time approximation.", "Our own correction for the longest sound waves, which phono3py's mesh samples poorly, gives 15% of the conductivity.", "The grains' walls are taken to scatter every phonon. The conductivity in grains includes 0.67 W/(m K) of tunnelling, which was calculated again with the walls' scattering added to the modes' widths. The values by axis within one grain include tunnelling.", "Tunnelling isn't calculated again for the mean values without four-phonon scattering and with one isotope of each element, but is held at 0.66 W/(m K).", "By the fitted force constants, the lowest optical mode at Γ is 73 cm⁻¹, moving the atoms mostly along b, with 67% of its kinetic energy on O (17% on O4 and 15% on O3), 13% on Ca (13% on Ca2) and 12% on C; and the lowest mode of the waves that double the cell, at q = (0, 0, 1/2), is 41 cm⁻¹, moving the atoms mostly along b, with 51% of its kinetic energy on O (12% on O9), 18% on Ca (18% on Ca2), 16% on Fe and 12% on C. A mode can be low because its atoms are heavy, so these shares needn't show which atom is held most loosely.", "A separate calculation of its harmonic spectrum, by frozen waves, found no imaginary mode at its own wavevectors."]}, "run_times": {"this_property": ["Drawing of randomly displaced supercells: 12 s on 4 vCPUs (Intel Xeon).", "r²SCAN+U single point, 72 runs (spin-polarised): from 40 s (180 atoms, 1 k-point) to 13 min (300 atoms, 4 k-points) on 16 vCPUs, summing to 5.4 h.", "r²SCAN+U single point, with its SCF unconverged, 2 runs (300 atoms, 4 k-points, spin-polarised): 53 to 99 min each on 32 vCPUs (AMD EPYC).", "r²SCAN+U single point, with its SCF unconverged (300 atoms, 1 k-point, spin-polarised): 16 min on 16 vCPUs (AMD EPYC).", "r²SCAN+U single point, out of memory (300 atoms, 4 k-points, spin-polarised): 18 s on 32 vCPUs (AMD EPYC).", "r²SCAN+U single point (300 atoms, 1 k-point, spin-polarised): 41 min on 32 vCPUs (Intel Xeon).", "PBEsol+U single point, 3 runs (60 atoms, spin-polarised): from 18 s (18 k-points) to 66 s (72 k-points) on 16 vCPUs (AMD EPYC), summing to 1.7 min.", "PBEsol+U search for the lowest filling of the orbitals (60 atoms, 6 k-points, spin-polarised, light settings): 81 s on 16 vCPUs (AMD EPYC).", "PBEsol+U relaxation (60 atoms, 18 k-points, spin-polarised, 6 steps): 33 s on 16 vCPUs (AMD EPYC).", "PBEsol+U single point with band energies, 2 runs (60 atoms, 72 k-points, spin-polarised): 57 s (bands at 31 k-points) and 78 s (bands at 52 k-points) on 16 vCPUs (AMD EPYC).", "PBEsol+U DFPT permittivity and Born charges with their ground state (60 atoms, 18 k-points, further k-points of its own for the field's response, spin-polarised): 4.7 min on 16 vCPUs (AMD EPYC).", "phono3py and FourPhonon, phonon Boltzmann transport with three-phonon scattering and randomly sampled four-phonon processes, after a fit of force constants to given forces (30 atoms, 189 three-phonon q-points): 37 min on 32 vCPUs (AMD EPYC).", "Together these used 216 vCPU-hours."]}}